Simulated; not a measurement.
{"molecule": "CuHF", "what": "The cross section and rate for the ionisation of fluorohydridocopper by electrons, with its polarisability, in the gas", "formula": "HCuF", "about": "Each species is calculated as one molecule in vacuum, in its lowest form found. Molecules are chosen to fill series, and some have never been made.", "series": ["The ions of MHF, in the gas", "The ions of CuFX, in the gas", "The ions of CuHX, in the gas", "The ions of CuH₂₋ₙFₙ, in the gas"], "method": {"structure": "The lowest form found of the neutral, a doublet, from starts that the learned potential OrbMol-v2 proposed. It was relaxed in ωB97X-D3(BJ), in PySCF.", "cross_section": "The binary-encounter-Bethe (BEB) model of Kim and Rudd (Phys. Rev. A 50, 3954), a formula with no fitted constant, on the binding and kinetic energies of Hartree–Fock orbitals from PySCF 2.15.1. Those are in def2-TZVP. The level with the largest share (82%) of the orbital that ωB97X-D3(BJ)'s ion lacks is moved to ωB97M-V's vertical ionisation energy, as is any that lies above that, and the others keep Hartree–Fock's energies, which are often too deep. The rates depend strongly on those levels, so they're rougher than the peak. It's the total over all the ions that a collision gives, but leaves out excitation followed by autoionisation. Orbitals of like energies are listed together. Atoms beyond Ne have that basis uncontracted, and SBKJC core potentials, after Huo and Kim (Chem. Phys. Lett. 319, 576). Ionisation from those cores is left out.", "on_G₀W₀'s_levels": "The same sum, on ωB97X-D3(BJ)'s orbitals in that basis, with their binding energies from PySCF's G₀W₀ (density-fitted, by analytic continuation), and with no level moved. Each estimates a band of the photoelectron spectrum, without spin–orbit coupling, though beyond about 20 eV a real band often breaks up into satellites. Levels that DFT puts deeper than 40 eV only keep DFT's energies, and are marked so. A level's make-up is Löwdin's, in the free atoms' orbitals. Each spin has levels of its own, which only roughly stand for the ion's multiplets.", "dipole_and_polarisability": "ωB97M-V without its VV10 term, in PySCF, with all electrons in x2c-TZVPPall and diffuse functions. The polarisability is the electronic part alone, from the dipole in small static fields."}, "checks_against_measurements": ["On 1 measured peak cross section of a transition metal's compound, BEB on Hartree–Fock's levels is off by 0.30 Å² (2.0%), but that is too few to judge. BEB on G₀W₀'s levels is off by 9.7%.", "The rates, and the cross sections away from the peak, aren't checked.", "On 23 measured first photoelectron bands of transition metals' compounds (mostly closed shells), G₀W₀ is off by a mean of 0.25 eV (2.6%) and at most 0.7 eV, which passes the limit of 5% that was set beforehand. Their deeper levels aren't checked.", "On 16 measured polarisabilities (of hydrides, halides, three metallocenes and OsO4), ωB97M-V is off by a mean of 0.31 Å³ (3.6%), which passes the limit of 6% that was set beforehand, as do its trends. It had no case like this one, so this counts as unchecked."], "vertical_ionisation_energy_eV": {"ωB97M-V": 12.13, "PBE0-D3(BJ)": 11.98, "r²SCAN-D4": 11.73, "B2GP-PLYP-D3(BJ)": 11.77, "CCSD(T)": 12.31}, "Hartree–Fock_orbitals_[binding_eV,kinetic_eV,electrons]": [[12.2, 20.3, 1], [13.1, 26.6, 1], [15.1, 92.0, 4, "moved to the ionisation energy"], [15.7, 92.3, 1], [16.6, 77.2, 1], [19.1, 268.9, 2], [20.5, 266.3, 4], [21.4, 268.0, 2], [23.1, 255.7, 1], [40.1, 105.1, 2], [95.3, 137.8, 1], [97.6, 138.5, 2], [99.5, 138.6, 2], [102.0, 140.4, 1], [146.0, 72.5, 1], [149.1, 73.0, 1], [712.9, 1013.4, 2]], "BEB_cross_section_Å²": {"15 eV": 0.457, "20 eV": 1.33, "30 eV": 2.73, "50 eV": 4.03, "70 eV": 4.51, "100 eV": 4.67, "200 eV": 4.24, "500 eV": 2.9, "1000 eV": 1.91}, "its_peak": {"eV": 102, "Å²": 4.67}, "BEB_rate_coefficient_for_Maxwellian_electrons_m³_per_s": {"kT = 2 eV": {"value": 5.6e-17, "with_the_methods'_highest_and_lowest_ionisation_energies": [5.2e-17, 6.4e-17]}, "kT = 3 eV": {"value": 5.9e-16, "with_the_methods'_highest_and_lowest_ionisation_energies": [5.7e-16, 6.5e-16]}, "kT = 5 eV": {"value": 4.6e-15, "with_the_methods'_highest_and_lowest_ionisation_energies": [4.5e-15, 4.9e-15]}, "kT = 10 eV": {"value": 2.7e-14, "with_the_methods'_highest_and_lowest_ionisation_energies": [2.6e-14, 2.8e-14]}}, "on_G₀W₀'s_levels": {"G₀W₀_levels_[binding_eV,kinetic_eV,electrons,make-up]": [[12.3, 29.7, 1, "66% H 1s, 20% Cu 4s"], [12.4, 56.6, 1, "49% H 1s, 38% F 2p"], [12.9, 114.1, 4, "88% F 2p"], [13.5, 115.0, 1, "71% F 2p"], [14.2, 268.3, 2, "100% Cu 3d"], [15.0, 269.0, 2, "100% Cu 3d"], [15.2, 97.6, 1, "52% F 2p, 23% Cu 3d"], [15.3, 236.3, 2, "87% Cu 3d"], [15.8, 245.8, 2, "90% Cu 3d"], [16.9, 214.2, 1, "76% Cu 3d"], [34.5, 106.4, 2, "95% F 2s"], [82.9, 137.6, 5, "100% Cu 3p", "DFT's"], [84.8, 138.8, 1, "100% Cu 3p", "DFT's"], [127.1, 72.3, 2, "99% Cu 3s", "DFT's"], [671.5, 1012.9, 2, "100% F 1s", "DFT's"]], "BEB_cross_section_Å²": {"15 eV": 0.349, "20 eV": 1.32, "30 eV": 2.76, "50 eV": 4.17, "70 eV": 4.73, "100 eV": 5.01, "200 eV": 4.72, "500 eV": 3.33, "1000 eV": 2.21}, "its_peak": {"eV": 115, "Å²": 5.03}}, "in_ωB97M-V": {"dipole_moment_D": 2.29, "mean_polarisability_Å³": 3.99}, "atoms_in_ωB97X-D3(BJ)_Å": "Cu 0.000 0.000 0.000; H -0.869 -1.146 -0.355; F 1.035 1.363 0.421", "run_times": ["ωB97X-D3(BJ) relaxations of a neutral species, with its vibrations, and its single points in four functionals and with spin–orbit coupling, and its ions at that structure, its Hartree–Fock orbitals and its dipole in small fields, in PySCF (3 atoms): 166 s on 4 vCPUs (AMD EPYC).", "ωB97X-D3(BJ) single points of a neutral and its cation, with the neutral's Hartree–Fock orbitals and G0W0 levels, in PySCF (3 atoms): 33 s on 4 vCPUs (Intel Xeon)."]}